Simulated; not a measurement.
{"formula": "CsTa3O6(SeO3)2", "space_group": "P-3m1", "property": "an insulator's quasiparticle gap, with spin–orbit coupling", "method": {"name": "G₀W₀ with spin–orbit coupling, starting from the crystal as relaxed in r²SCAN", "program": "dft", "run_in": "G₀W₀ with spin–orbit coupling", "as_run": ["G₀W₀ from r²SCAN, by the DFT code, on the structure that r²SCAN relaxed in the DFT code, with the screening's full dependence on frequency and without phonons. Each band edge is then moved as spin–orbit coupling moves it in r²SCAN."], "by_quantity": ["band gap, least direct gap: G₀W₀ from r²SCAN, plus r²SCAN's shift by spin–orbit coupling"], "in_general": "One step of many-body perturbation theory corrects the band edges, usually r²SCAN's. With elements beyond Ni, each then moves as spin–orbit coupling moves it in r²SCAN. Excitons and phonons are left out. On 23 heavy-atom crystals it missed measured gaps by 0.2 eV on average and 0.9 at worst, mostly too wide. Beyond those, CsF's was 0.8 too narrow. Copper's filled d levels make gaps about 1 eV too narrow, probably partly because our basis is incomplete. The DFT code calculates the quasiparticle levels, and r²SCAN's with and without the coupling. Our own scripts extrapolate the first in plane waves and k-points, interpolate them onto the crystal's denser bands, and add the coupling's effect.", "caveats": ["No parameter was fitted to measurement, but r²SCAN is G₀W₀'s usual start here because it came nearest to measured gaps in tests, which may have included this crystal."]}, "notes": ["G₀W₀ from r²SCAN, by the DFT code, on the structure that r²SCAN relaxed in the DFT code, with the screening's full dependence on frequency and without phonons. Each band edge is then moved as spin–orbit coupling moves it in r²SCAN."], "values": {"band_gap_by_G₀W₀_plus_r²SCAN's_shift_by_spin–orbit_coupling_in_eV": 4.65, "least_direct_gap_by_G₀W₀_plus_r²SCAN's_shift_by_spin–orbit_coupling_in_eV": 4.65, "excess_of_the_least_direct_gap_over_the_band_gap_by_G₀W₀_plus_r²SCAN's_shift_by_spin–orbit_coupling_in_eV": 0}, "structure": {"cell": {"a": 5.549, "c": 10.662}, "sites": [["Cs", "1a", 0, 0, 0], ["Ta", "1b", 0, 0, 0.5], ["Ta", "2d", "1/3", "2/3", 0.3016], ["Se", "2d", "1/3", "2/3", 0.7501], ["O", "6i", 0.1658, 0.8342, 0.3918], ["O", "6i", 0.4925, 0.5075, 0.8233]], "relaxed_in": "r²SCAN", "starting_structure": "a measured one from the Crystallography Open Database"}, "notes_on_the_results": {"notes": ["Band gap in G₀W₀, with spin–orbit coupling: 4.65 eV, direct, at A. Other k-points, in another valley or along a flat band, lie so near an edge in energy that whether the gap is direct is too close to tell. Taken at face value, the valence band is 0.01 eV lower at Γ than at A, and the conduction band is about as high at Γ as at A. Without the coupling the band gap is 4.73 eV. The steps and the error that follow are of that gap.", "In r²SCAN, G₀W₀'s two edge states lie 3.16 eV apart. With bare exact exchange in place of r²SCAN's exchange and correlation they would lie 13.2 eV apart, so screening takes back 8.5 eV. The quasiparticles' weights Z are 0.75 at the top and 0.81 at the bottom.", "Convergence: 18 k-points, with the screening and the empty bands cut off at 100 eV, give an unconverged 4.35 eV. Extrapolating the mesh, from 9 and 18 points, changes that by +0.02 eV. Extrapolating the basis, by runs with harder PAW files and cutoffs of up to 260 eV on a coarser mesh, and by a remainder that is fitted to higher cutoffs in small cells, changes it by +0.36 eV. The numerical error is about ±0.08 eV, mostly from the basis."], "on_the_method": {"caveats": ["The numerical error is about ±0.08 eV, mostly from the basis."], "uncertainty_of_the_calculation": {"band gap": "0.08 eV"}}}, "run_times": {"this_calculation": ["G₀W₀@r²SCAN quasiparticle energies with their ground state, 5 runs (18 atoms): from 16 s (4 k-points, 722 bands, 100 eV screening cutoff) to 90 s (4 k-points, 1,465 bands, 165 eV screening cutoff) on 4 vCPUs (Intel Xeon), summing to 3.9 min.", "G₀W₀@r²SCAN quasiparticle energies with their ground state (18 atoms, 4 k-points, 2,804 bands, 260 eV screening cutoff): 68 s on 16 vCPUs (AMD EPYC).", "r²SCAN single point with band energies (18 atoms, 48 k-points, bands at 5 k-points): 13 s on 4 vCPUs (Intel Xeon).", "r²SCAN+SOC single point with band energies (18 atoms, 48 k-points, with a search for the band edges over many further k-points): 10 s on 16 vCPUs (AMD EPYC).", "Together these used 37 vCPU-minutes."]}}